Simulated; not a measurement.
{"title": "A matched pair for the selective deposition of HfO₂: Hf(MeCp)₂Me(OMe), with no inhibitor, on Cu(111) and on Ta₂O₅", "precursor": "Hf(MeCp)₂Me(OMe) [methoxo(methyl)bis(methylcyclopentadienyl)hafnium]", "series": ["Selective deposition: each precursor, with no inhibitor, on two surfaces. The first is bare Cu(111), and the second is amorphous Ta₂O₅ with 4.7 OH per nm²", "Selective deposition: Hf(MeCp)₂Me(OMe) [methoxo(methyl)bis(methylcyclopentadienyl)hafnium], with no inhibitor, on two surfaces. The first is bare Cu(111), and the second is each member in turn"], "method": "Plane-wave PAW DFT, on periodic slabs. Learned potentials quenched any glass and proposed the poses and paths, and r²SCAN+rVV10 refined the lowest, so it gives the structures, bond lengths and charges. The other functionals' energies are single points on those structures, with hybrids only where the slab has a gap. A lower pose or path may exist, and only a few sorts of first reaction were searched.", "known_errors": "Such calculations failed our test of whether they predict a measured selectivity. A kinetic rule, which we fixed beforehand, turned their energies into a call of growth on one surface, on the other, or with no selectivity. It was right for 22 of 50 published cases (44%), where always saying “no selectivity” is right for 25. Of the 25 selective cases it got 6 and had 3 backwards, and it called 9 of the other 25 selective. Where all the functionals agreed it was right for 19 of 38. On 24 further cases it got 11, as does that same guess. This tests the slabs, the energies and that rule together, and says nothing of any one energy's accuracy. The simpler comparisons of rates that are given here weren't tested themselves, and neither they nor the methods' agreement should be read as a forecast of whether or where a film grows. Each surface is one small, ideal patch, which is taken to stay as it is. A rate is that of the most reactive site that was found, however scarce, so a face with few such sites can seem as reactive as one with many. Steps, grain boundaries, dirt, later reactions, the precursor's decomposition in the gas and the growth of nuclei are left out, so a ratio of first steps' rates isn't a film's selectivity. This method's transition states missed our check against measurements: r²SCAN+rVV10 put 18 of 19, mostly of small molecules on silicon and metals, lower against the gas than experiments do, and was off by 0.38 eV on average (76% of their mean size, or 3.7 decades in a rate at 250 °C), and rev-vdW-DF2 by 0.30 eV (59%). A second check judged r²SCAN+rVV10's mean errors by pass marks that we fixed beforehand. Its measurements are mostly of small molecules, and its desorptions mostly of weakly bound ones, near 200 K. The 55 free-energy barriers to desorption from metals were 22% off, mostly too high, which passes, but is no better than guessing one value for all (rev-vdW-DF2 was 30% off, mostly too low, and misses). Without Au and Ag r²SCAN+rVV10's error is 32%, which would miss. The 31 on bare oxides and graphite were 18% off, which passes (rev-vdW-DF2 was 29% off, and misses). The 20 prefactors of desorption were 1.5 decades off, mostly too high, which only just passes, but is no better than guessing one value for all. The 16 free-energy barriers to a first reaction on metals were 26% off, mostly too low, which misses (rev-vdW-DF2 was 26% off, mostly too low, and misses). The 14 free-energy barriers to a layer's decomposition on metals were 51% off, mostly too high, which misses, and is no better than guessing one value for all (rev-vdW-DF2 was 50% off, and misses). The worst was four times too high, in a perfect layer that left its fragments no free site, and 3 more layers gave no value. The 10 chances that a precursor reacts at a collision were 4.2 decades off, too high in 8, which misses, and is no better than guessing one value for all (rev-vdW-DF2 was 4.0 decades off, too high in 8, and misses). About half of those references are our estimates from the dose that saturates a face, whereas the calculation is for its best site. The 12 chances that H₂ or CH₄ reacts at a collision with a metal were 1.6 decades off, too high in 12, which passes (rev-vdW-DF2 was 1.0 decades off, too high in 10, and passes). The 43 full layers' densities were 27% off, which misses. On metals the outcome was right for 42 of 43 molecules that react on heating, and 18 of 27 that leave whole, which misses. Another 5 of its slowest cases hadn't ended. No rate was checked for a precursor of Mo, Ru or Hf, on a native oxide, or for any precursor on a layer. The Ta₂O₅ slab isn't in its lowest form. The values here count from the slab as it was prepared, unless they say otherwise.", "definitions": "Energies are electronic ones, in eV, with no zero-point term. A binding energy, a top and a reaction energy count from the surface and the molecule apart, and are negative where they lie lower. A reaction's top is its highest saddle, or what stands in for one, and its products may lie higher still. Its barrier is that top above the whole molecule's bound state, as it's given. No barrier was searched between that state and the gas or a path's start, so the desorption barrier is taken as the binding's size. A reaction's values are those of the site where its path was followed, and its product may lie lower at another. A table of the fastest reaction's rates takes each method's own fastest at each temperature. A star marks what is bound to the surface, and ·H a molecule or ligand that has taken up a hydrogen.", "rates": {"about": "Rates are by transition-state theory, from each named method's energies on r²SCAN+rVV10's structures, with a value for each temperature. The spread is the range of the methods' logarithms. rev-vdW-DF2 and optB88-vdW are close kin, so their agreement shows little. Gases are ideal, with their translation, rigid rotation, symmetry number and spin. Calculated vibrations are r²SCAN+rVV10's harmonic ones, of the whole molecule and of the surface's light atoms that it engages. A small imaginary one counts as real, and any under 50 cm⁻¹ is raised to that. Estimated vibrations come from a rule of ours, which turns a gas's rigid motions into soft vibrations and is fitted to calculated ones, so their prefactors are only typical ones. On 919 calculated states, most of them outside that fit, it misses the free energy's thermal part by 12% on average (about 13-fold in a rate at 280 °C), and by far more with bulky ligands, so it's shifted to match a like calculated state where there is one. Every site is taken to cover 0.2 nm², to match the calculated one, to ignore its neighbours and to trap each molecule that strikes it while it's empty. Desorption follows from that by detailed balance. “At once” marks a constant over kT/h, about 10¹³ s⁻¹, where this theory fails and no spread is given. A reaction's rate is how fast an unreacted site is converted for good, if that were its only reaction. A product can fall back until its by-product leaves, or until a further step uses it up, which is assumed to take a second. Only the time that a site spends unreacted is counted, so a rate can exceed that step's. An H atom that splits off an arriving molecule on a metal is assumed not to return. The rate includes the wait for a molecule, so it can't exceed the collisions, and methods that all reach that limit may still differ on the barrier. Tunnelling, other conformers and a weakly bound molecule's free gliding are left out, so the spread isn't the whole error. These are single steps on an ideal face, and not rates of growth.", "celsius": [150, 250, 350], "pressures_Pa": {"precursor": 10}}, "surfaces": {"Cu(111)": {"is": "bare Cu(111)", "work_function_eV": {"r²SCAN+rVV10": 4.94}}, "Ta₂O₅": {"is": "amorphous Ta₂O₅ with 4.7 OH per nm²", "note": "This is one patch of 1.3 nm² of one glass, whose sites differ from each other and from other patches'.", "slab's_band_edges_from_the_vacuum_eV": {"r²SCAN+rVV10": {"highest_filled": -6.63, "lowest_empty": -2.87}, "HSE06-D3(BJ)": {"highest_filled": -7.41, "lowest_empty": -2.54}}}}, "precursor_on_the_clean_surfaces": {"Cu(111)": {"cell": "1.48 nm², 108 atoms before the gas, 3×3 k-points and 540 eV", "whole_molecule": {"held_by": "no bond or hydrogen bond, going by distances", "shortest_distances_Å": {"its H to the face's Cu": 1.98}, "bader_charge_of_the_bound_molecule_e": 0.03, "binding_energy_eV": {"r²SCAN+rVV10": -1.19, "rev-vdW-DF2": -0.87, "optB88-vdW": -1.08, "spread": "0.32 eV (27%)"}, "vibrations": "calculated", "desorption": {"log10_prefactor_per_second_at_250_C": 18.1, "log10_rate_constant_per_second": {"r²SCAN+rVV10": [4.6, 7.2, 9.0], "rev-vdW-DF2": [8.3, 10.2, 11.5], "optB88-vdW": [5.9, 8.3, 9.8], "spread": [3.7, 3.0, 2.5]}}}, "fastest_reaction_by_r²SCAN+rVV10_at_250_C": {"equation": "Hf(MeCp)₂Me(OMe) → C₁₄H₁₉HfO* + H*, by C–H scission", "doubts": ["Some of these results are doubtful; see the notes after them."], "sort": "scission of one of its C–H bonds", "lengths_at_its_top_Å": {"C–H, parting": 1.7}, "bader_charge_of_the_gas's_atoms_at_its_end_e": -0.62, "barrier_eV": {"r²SCAN+rVV10": 1.13, "rev-vdW-DF2": 1.34, "optB88-vdW": 1.42, "spread": "0.29 eV (26%)"}, "reaction_energy_eV": {"r²SCAN+rVV10": -1.23, "rev-vdW-DF2": -0.53, "optB88-vdW": -0.6, "spread": "0.70 eV (57%)"}, "vibrations": "calculated", "log10_prefactor_per_second_at_250_C": 10.9, "notes_on_the_results": {"doubts": ["By r²SCAN+rVV10 at 250 °C its H could return within a second, so its rate holds only if that H is carried off.", "Its reaction energy is that of a lower form of the product, to which no way was calculated."]}}, "log10_rate_of_the_fastest_reaction_per_site_per_second": {"r²SCAN+rVV10": [-1.3, -1.9, -2.1], "rev-vdW-DF2": [-7.6, -6.8, -6.2], "optB88-vdW": [-6.1, -5.6, -5.2], "spread": [6.3, 4.9, 4.1]}, "other_reactions": [{"equation": "Hf(MeCp)₂Me(OMe) → Hf(MeCp)₂(OMe)* + Me*", "doubts": ["Some of these results are doubtful; see the notes after them."], "r²SCAN+rVV10": {"reaction_energy_eV": -1.2}, "notes_on_the_results": {"doubts": ["Its top is a constrained structure, and no saddle.", "At 250 °C its product mostly falls back."]}}]}, "Ta₂O₅": {"cell": "1.27 nm², 102 atoms before the gas, 1×1 k-points and 540 eV", "doubts": ["Some of these results are doubtful; see the notes after them."], "whole_molecule": {"held_by": "1 bond between its O and the face's Ta and 1 bond between its Hf and the face's O", "shortest_distances_Å": {"its O to the face's Ta": 2.02, "its Hf to the face's O": 2.19}, "its_most_stretched_bond": "Hf–O, by 21%", "bader_charge_of_the_bound_molecule_e": 0.16, "binding_energy_eV": {"r²SCAN+rVV10": -1.95, "rev-vdW-DF2": -1.66, "optB88-vdW": -2.05, "HSE06-D3(BJ)": -2.12, "ωB97M-V": -2.14, "spread": "0.48 eV (25%)"}, "vibrations": "calculated", "desorption": {"log10_prefactor_per_second_at_250_C": 21.8, "log10_rate_constant_per_second": {"r²SCAN+rVV10": [0.4, 4.5, 7.2], "rev-vdW-DF2": [3.9, 7.3, 9.6], "optB88-vdW": [-0.8, 3.5, 6.5], "HSE06-D3(BJ)": [-1.6, 2.9, 5.9], "ωB97M-V": [-1.8, 2.7, 5.8], "spread": [5.7, 4.6, 3.8]}}}, "fastest_reaction_by_r²SCAN+rVV10_at_250_C": {"equation": "O–H* + Hf(MeCp)₂Me(OMe) → O–Hf(MeCp)₂(OMe)* + CH₄", "sort": "exchange of its Me with the face's O–H", "lengths_at_its_top_Å": {"O–H, parting": 1.11, "Hf–C, parting": 2.52, "H–C, forming": 1.49, "Hf–O, forming": 2.17}, "barrier_eV": {"r²SCAN+rVV10": 0.56, "rev-vdW-DF2": 0.53, "optB88-vdW": 0.59, "HSE06-D3(BJ)": 0.69, "ωB97M-V": 0.73, "spread": "0.20 eV (36%)"}, "reaction_energy_with_the_by_product_in_the_gas_eV": {"r²SCAN+rVV10": -3.06, "rev-vdW-DF2": -2.81, "optB88-vdW": -3.15, "HSE06-D3(BJ)": -3.11, "ωB97M-V": -3.13, "spread": "0.34 eV (11%)"}, "desorption_barrier_of_the_by_product_eV": {"r²SCAN+rVV10": 0.22, "rev-vdW-DF2": 0.2, "optB88-vdW": 0.27, "HSE06-D3(BJ)": 0.24, "ωB97M-V": 0.23, "spread": "0.07 eV (32%)"}, "vibrations": "calculated", "log10_prefactor_per_second_at_250_C": 12.5}, "log10_rate_of_the_fastest_reaction_per_site_per_second": {"r²SCAN+rVV10": [4.1, 4.1, 4.0], "rev-vdW-DF2": [4.1, 4.0, 3.3], "optB88-vdW": [4.1, 4.1, 4.0], "HSE06-D3(BJ)": [4.1, 4.1, 4.0], "ωB97M-V": [4.1, 4.1, 4.0], "spread": [0.0, 0.1, 0.7]}, "other_reactions": [{"equation": "O–H* + Hf(MeCp)₂Me(OMe) → O–Hf(MeCp)₂Me* + MeOH", "r²SCAN+rVV10": {"reaction_energy_with_the_by_product_in_the_gas_eV": -1.21}}], "notes_on_the_results": {"doubts": ["The bound molecule has a bond far longer than in the gas (Hf–O, by 21%), so it's only loosely called whole."]}}}, "comparison": {"about": "These are calculated steps on ideal slabs, and no forecast of whether or where a film grows, even where the methods agree. A rule that we built on such steps called 22 of 50 published cases of selective deposition rightly (44%), where always saying “no selectivity” gets 25. What follows comes from the same states as the rates above. The precursor's uptake is how often an empty site gains it for at least a second. Where the bound molecule stays that long, every collision is assumed to count, less any that a calculated saddle before that state turns back. Otherwise it's the collisions times the chance of its likeliest reaction that leaves its central atom there. It has a range where a product can fall back or carry that atom off, or where the whole molecule, if it ignored its neighbours, would fill most sites but leaves within a second, as the further step that uses that state up takes a second or no time. Where r²SCAN+rVV10 has a by-product leave within that second, its calculated exit is the further step, and gives no range.", "log10_of_the_precursor's_uptake_on_Cu(111)_over_that_on_Ta₂O₅": {"r²SCAN+rVV10": ["-5.3 to -0.1", "-5.9 to -0.9", "-6.1 to -1.8"], "rev-vdW-DF2": ["-11.7 to -3.4", "-10.8 to -4.1", "-9.5 to -3.9"], "optB88-vdW": ["-10.3 to -2.1", "-9.7 to -3.1", "-9.3 to -3.7"], "spread": [6.4, 4.9, 3.4]}, "at_250_C": "By r²SCAN+rVV10, on Cu(111) the precursor is taken up by reacting (Hf(MeCp)₂Me(OMe) → C₁₄H₁₉HfO* + H*, by C–H scission), at about 10^-2 s⁻¹, or at very roughly 10^3 s⁻¹ if the product of another path (Hf(MeCp)₂Me(OMe) → Hf(MeCp)₂(OMe)* + Me*), which can fall back, is used up at once. On Cu(111) that holds only if the H that it loses doesn't return. On Ta₂O₅ the precursor is taken up by reacting (O–H* + Hf(MeCp)₂Me(OMe) → O–Hf(MeCp)₂(OMe)* + CH₄), at about 10^4 s⁻¹. Its calculated uptake is left undecided between the two by r²SCAN+rVV10, but at least tenfold faster on Ta₂O₅ by rev-vdW-DF2 and optB88-vdW."}, "run_times": {"about": "Measured hours of all the calculations that this pair draws on, most of which other records share. A card is a GPU.", "programs": ["dft", "dft", "PET-MAD-S 1.6.0", "dft-python", "simple-dftd3 1.7"], "r²SCAN+rVV10": {"core_hours": 1791.9}, "rev-vdW-DF2": {"core_hours": 74.01}, "optB88-vdW": {"core_hours": 61.33}, "HSE06-D3(BJ)": {"core_hours": 37.32, "card_hours": 0.01}, "ωB97M-V": {"core_hours": 101.59, "card_hours": 0.02}, "searches, and other runs": {"core_hours": 370.31, "card_hours": 0.14}}}